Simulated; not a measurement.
{"formula": "BaPt2P2", "space_group": "P4/nmm", "property": "relaxed structure and formation energy", "method": {"name": "r²SCAN", "program": "our DFT code", "known_error": "On compounds other than oxides and halides in our tests, it missed measured formation enthalpies by 0.06 eV per atom and volumes by 1.6% on average. Its competing phases and elements may have used any of our builds. Put on one zero, their energies agreed within 0.13 meV per atom in nine of ten, but about one magnetic run in fifty ended in another state."}, "notes": ["The values with spin–orbit coupling rest on a further run, with no atom moved. All the others leave it out. In our tests on six compounds, our DFT code and VASP differed by 0.01 eV per atom on average in the coupling's effect on the formation energy.", "The hull is built from a list of measured and predicted phases of these elements, in the same method. Most of those were relaxed by a learned potential and then loosely by DFT, which in a few left the potential's cell as it was.", "In our tests the cohesive energies of 22 transition metals missed by 0.4 eV per atom on average, and a compound carries its elements' errors in proportion.", "The states at the Fermi level are averaged over about 0.1 eV.", "A label such as Pt1 counts that element's sites, in the structure's order.", "The formation energy is relative to bcc Ba, fcc Pt and black P (measured enthalpies usually start from red P or else from white P, which lies higher)."], "caution": "Some of these results are doubtful; see the notes after them.", "structure": {"origin_choice": 2, "cell": {"a": 4.449, "c": 10.446}, "sites": [["Ba", "2c", 0.25, 0.25, 0.2558], ["Pt", "2a", 0.75, 0.25, 0], ["Pt", "2c", 0.25, 0.25, 0.5804], ["P", "2b", 0.75, 0.25, 0.5], ["P", "2c", 0.25, 0.25, 0.8994]], "relaxed_in": "r²SCAN", "before_relaxation": {"source": "a guess, made by putting other elements into a known structure and scaling its cell", "space_group": "P4/nmm", "origin_choice": 2, "cell": {"a": 4.385, "c": 9.892}, "sites": [["Ba", "2c", 0.25, 0.25, 0.2408], ["Pt", "2a", 0.75, 0.25, 0], ["Pt", "2c", 0.25, 0.25, 0.6263], ["P", "2b", 0.75, 0.25, 0.5], ["P", "2c", 0.25, 0.25, 0.8742]]}}, "values": {"formation_energy_eV_per_atom": -0.885, "energy_above_hull_meV_per_atom": 163, "cohesive_energy_eV_per_atom": 4.92, "band_gap_eV": 0.0, "states_at_fermi_level_per_eV_per_atom": 0.51, "unenhanced_sommerfeld_coefficient_mJ_per_K2_per_mol_of_atoms": 1.21, "density_g_per_cm3": 9.47, "volume_Å3_per_atom": 20.67, "magnetic_order": "none", "formation_energy_with_spin_orbit_eV_per_atom": -0.869, "band_gap_with_spin_orbit_eV": 0.0, "states_at_fermi_level_with_spin_orbit_per_eV_per_atom": 0.47, "dimensions_of_bonding": 3, "is_polar": false, "nearest_neighbours_Å": {"Pt–P": 2.38, "Ba–P": 3.38}, "neighbours": {"Ba": "9 P (4 at 3.38, 4 at 3.54 and 1 at 3.72 Å) and 9 Pt (1 at 3.39, 4 at 3.48 and 4 at 3.58 Å)", "Pt1": "4 P at 2.46 Å [PtP₄, with angles of 101 and 129°]", "Pt2": "4 P at 2.38 Å [PtP₄, all to one side, with angles of 83 and 139°]", "P1": "4 Pt at 2.38 Å and 4 Ba at 3.38 Å", "P2": "4 Pt at 2.46 Å and 5 Ba (4 at 3.54 and 1 at 3.72 Å)"}, "shortest_distances_of_other_pairs_Å": {"Pt–Pt": 3.15}, "lowest_mixture_of_other_formulas": [{"formula": "BaPt3P2", "space_group": "C2/m", "share_of_atoms": 0.4, "formation_energy_eV_per_atom": -0.947, "structure_is_from": "Alexandria"}, {"formula": "BaPt2P3", "space_group": "P2_1/c", "share_of_atoms": 0.4, "formation_energy_eV_per_atom": -1.045, "structure_is_from": "the Materials Project"}, {"formula": "BaPtP", "space_group": "P2_13", "share_of_atoms": 0.2, "formation_energy_eV_per_atom": -1.257, "structure_is_from": "the Materials Project"}], "energy_above_that_mixture_meV_per_atom": 163}, "notes_on_the_results": {"notes": ["DFT reaches this structure both by itself and after a learned potential has taken the relaxation's first steps. No distortion of lower symmetry was looked for, except any that an order of spins or orbitals brings, so the crystal may be unstable against one.", "The crystal's relaxation moved far from the starting structure.", "Through its 9 P, Ba shares faces with 4 Ba and 5 Pt, edges with 8 Ba and 4 Pt, and corners with 4 Ba and 12 Pt. Through its 4 P, Pt1 shares faces with 4 Ba, edges with 4 Pt, and corners with 8 Ba and 4 Pt (Pt–P–Pt 129°). Through its 4 P, Pt2 shares a face with 1 Ba, edges with 4 Ba and 4 Pt, and corners with 4 Ba and 4 Pt (Pt–P–Pt 139°).", "Another structure of this formula, one built by analogy with a form of BaPd₂P₂, in space group P4/mmm, lies 24 meV per atom above the crystal.", "No lower state came from starting with parallel or opposed spins."]}, "run_times": {"relaxation_and_ground_state": ["The learned potential PET-MAD, first guess at the structure, which DFT may not use (10 atoms): 13 s on 4 vCPUs (AMD EPYC).", "Our DFT code, r²SCAN single point, 10 runs (10 atoms): from 10 s (192 k-points, light settings) to 19 s (192 k-points, spin-polarised, light settings) on 4 vCPUs (AMD EPYC), summing to 2.3 min.", "Our DFT code, r²SCAN single point, 3 runs (20 atoms, spin-polarised, light settings): from 12 s (98 k-points) to 29 s (96 k-points) on 16 vCPUs (AMD EPYC), summing to 57 s.", "Our DFT code, r²SCAN relaxation (10 atoms, 196 k-points, 5 steps): 10 s on 16 vCPUs (AMD EPYC).", "Our DFT code, r²SCAN relaxation (10 atoms, 72 k-points, 8 steps): 20 s on 4 vCPUs (AMD EPYC).", "Our DFT code, r²SCAN single point with band energies (10 atoms, 256 k-points, bands at 121 k-points): 10 s on 16 vCPUs (AMD EPYC).", "Our DFT code, r²SCAN single point with density of states (10 atoms, 147 k-points, 1,176-point k-mesh for the density of states): 8 s on 16 vCPUs (AMD EPYC).", "Our DFT code, r²SCAN+SOC single point with density of states (10 atoms, 147 k-points, 1,176-point k-mesh for the density of states): 28 s on 16 vCPUs (AMD EPYC).", "Together these used 41 vCPU-minutes."]}}